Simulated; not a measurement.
{"formula": "LaCu5Ga7", "space_group": "Imm2", "property": "electric field gradients and quadrupole couplings", "method": {"name": "r²SCAN", "program": "dft", "known_error": "In our tests on 74 crystals, 83 quadrupole couplings of various elements lay typically 10% from the measured ones, and within 25% four times in five, though small ones can be far off."}, "notes": ["The gradients are for atoms at rest. Vzz is the tensor's principal value of largest size. A coupling is the size of eQVzz/h, for the isotope's tabulated quadrupole moment Q (Stone, IAEA, INDC(NDS)-0833, 2021). A site's number counts its element's sites in the structure's order."], "caution": "Some of these results are doubtful; see the notes after them.", "values": {"sites": {"La": {"Vzz_1e21_V_per_m2": 2.65, "asymmetry": 1.0, "isotope": "139La", "quadrupole_coupling_size_MHz": 13.2, "highest_NQR_line_MHz": 2.53}, "Cu1": {"Vzz_1e21_V_per_m2": 2.31, "asymmetry": 0.6, "Vzz_axis": "along c", "isotope": "63Cu", "quadrupole_coupling_size_MHz": 12.3, "highest_NQR_line_MHz": 6.49}, "Cu2": {"Vzz_1e21_V_per_m2": 1.68, "asymmetry": 0.56, "Vzz_axis": "at 43° to its shortest bond (to Ga)", "isotope": "63Cu", "quadrupole_coupling_size_MHz": 8.94, "highest_NQR_line_MHz": 4.69}, "Ga1": {"Vzz_1e21_V_per_m2": 6.53, "asymmetry": 0.82, "isotope": "69Ga", "quadrupole_coupling_size_MHz": 27.0, "highest_NQR_line_MHz": 15.0}, "Ga2": {"Vzz_1e21_V_per_m2": -4.63, "asymmetry": 0.57, "isotope": "69Ga", "quadrupole_coupling_size_MHz": 19.1, "highest_NQR_line_MHz": 10.1}, "Ga3": {"Vzz_1e21_V_per_m2": 4.36, "asymmetry": 0.21, "isotope": "69Ga", "quadrupole_coupling_size_MHz": 18.0, "highest_NQR_line_MHz": 9.07}, "Ga4": {"Vzz_1e21_V_per_m2": 5.88, "asymmetry": 0.24, "isotope": "69Ga", "quadrupole_coupling_size_MHz": 24.3, "highest_NQR_line_MHz": 12.3}, "Ga5": {"Vzz_1e21_V_per_m2": 5.98, "asymmetry": 0.09, "isotope": "69Ga", "quadrupole_coupling_size_MHz": 24.7, "highest_NQR_line_MHz": 12.4}}}, "structure": {"cell": {"a": 5.177, "b": 8.83, "c": 8.691}, "sites": [["La", "2a", 0, 0, 0], ["Cu", "2b", 0, 0.5, 0.2697], ["Cu", "8e", 0.2478, 0.2502, 0.7482], ["Ga", "2a", 0, 0, 0.3526], ["Ga", "2a", 0, 0, 0.6508], ["Ga", "2b", 0, 0.5, 0.7323], ["Ga", "4d", 0, 0.2874, 0.4921], ["Ga", "4d", 0, 0.3501, 0.0098]], "relaxed_in": "r²SCAN", "starting_structure": "a calculated one from the Alexandria database"}, "ground_state": {"method": "r²SCAN", "program": "dft", "energy_above_hull_meV_per_atom": 46, "magnetic_order": "none"}, "notes_on_the_results": {"notes": ["By Löwdin's projections, Cu1's d orbitals hold 9.72 electrons, and dxy + dx²−y² − (dxz + dyz)/2 − dz² is +0.02, with z along the axis of Vzz; Cu2's d orbitals hold 9.71 electrons, and dxy + dx²−y² − (dxz + dyz)/2 − dz² is +0.02, with z along the axis of Vzz. These counts move charge from anions to cations, so they compare only between sites with like neighbours, and to about 0.03 electron. A positive imbalance makes Vzz more positive, but uneven p orbitals, which aren't counted, often outweigh it.", "At La, Ga1, Ga2, Ga3, Ga4 and Ga5, a coarser mesh of k-points may change the gradient by up to a quarter, or by 0.04 × 10²¹ V/m² where it is small.", "Where the asymmetry is near 1, Vzz's sign and axis say little."]}, "run_times": {"this_property": ["r²SCAN single point with electric field gradients, 2 runs (13 atoms): 27 s (500 k-points) and 58 s (1,152 k-points) on 16 vCPUs (AMD EPYC).", "r²SCAN single point (13 atoms, 500 k-points): 31 s on 16 vCPUs (AMD EPYC).", "Together these used 31 vCPU-minutes."]}}